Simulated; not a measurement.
{"formula": "SiC", "space_group": "P3m1", "property": "point defect", "of": {"defect": "Si vacancy", "site_is_one_of": [["Si", "1a", 0, 0, 0], ["Si", "1a", 0, 0, 0.0556], ["Si", "1a", 0, 0, 0.1112], ["Si", "1a", 0, 0, 0.2222], ["Si", "1a", 0, 0, 0.2778], ["Si", "1a", 0, 0, 0.3889], ["Si", "1a", 0, 0, 0.4445], ["Si", "1a", 0, 0, 0.5556], ["Si", "1a", 0, 0, 0.6667], ["Si", "1a", 0, 0, 0.7223], ["Si", "1a", 0, 0, 0.8333], ["Si", "1a", 0, 0, 0.8889], ["Si", "1b", "1/3", "2/3", 0.0278], ["Si", "1b", "1/3", "2/3", 0.1389], ["Si", "1b", "1/3", "2/3", 0.1945], ["Si", "1b", "1/3", "2/3", 0.3056], ["Si", "1b", "1/3", "2/3", 0.3612], ["Si", "1b", "1/3", "2/3", 0.4722], ["Si", "1b", "1/3", "2/3", 0.5278], ["Si", "1b", "1/3", "2/3", 0.6111], ["Si", "1b", "1/3", "2/3", 0.6945], ["Si", "1b", "1/3", "2/3", 0.7778], ["Si", "1b", "1/3", "2/3", 0.8611], ["Si", "1b", "1/3", "2/3", 0.9445], ["Si", "1c", "2/3", "1/3", 0.0834], ["Si", "1c", "2/3", "1/3", 0.1667], ["Si", "1c", "2/3", "1/3", 0.25], ["Si", "1c", "2/3", "1/3", 0.3334], ["Si", "1c", "2/3", "1/3", 0.4167], ["Si", "1c", "2/3", "1/3", 0.5], ["Si", "1c", "2/3", "1/3", 0.5833], ["Si", "1c", "2/3", "1/3", 0.6389], ["Si", "1c", "2/3", "1/3", 0.75], ["Si", "1c", "2/3", "1/3", 0.8056], ["Si", "1c", "2/3", "1/3", 0.9167], ["Si", "1c", "2/3", "1/3", 0.9723]]}, "method": {"name": "r²SCAN supercell at one k-point, searched from several starting structures in PBEsol, corrected for its size, and set against HSE06's band edges", "program": "VASP 6.6.1, with our DFT code for the band edges and the permittivity, and pydefect 0.10.1 for the correction"}, "notes": ["The remaining notes are on the crystal's structure and ground state.", "The gap in r²SCAN is typically 20 to 30% too narrow, by our tests."], "caution": "Some of these results are doubtful; see the notes after them.", "structure": {"cell": {"a": 3.079, "c": 90.638}, "sites": [["Si", "1a", 0, 0, 0], ["Si", "1a", 0, 0, 0.0556], ["Si", "1a", 0, 0, 0.1112], ["Si", "1a", 0, 0, 0.2222], ["Si", "1a", 0, 0, 0.2778], ["Si", "1a", 0, 0, 0.3889], ["Si", "1a", 0, 0, 0.4445], ["Si", "1a", 0, 0, 0.5556], ["Si", "1a", 0, 0, 0.6667], ["Si", "1a", 0, 0, 0.7223], ["Si", "1a", 0, 0, 0.8333], ["Si", "1a", 0, 0, 0.8889], ["Si", "1b", "1/3", "2/3", 0.0278], ["Si", "1b", "1/3", "2/3", 0.1389], ["Si", "1b", "1/3", "2/3", 0.1945], ["Si", "1b", "1/3", "2/3", 0.3056], ["Si", "1b", "1/3", "2/3", 0.3612], ["Si", "1b", "1/3", "2/3", 0.4722], ["Si", "1b", "1/3", "2/3", 0.5278], ["Si", "1b", "1/3", "2/3", 0.6111], ["Si", "1b", "1/3", "2/3", 0.6945], ["Si", "1b", "1/3", "2/3", 0.7778], ["Si", "1b", "1/3", "2/3", 0.8611], ["Si", "1b", "1/3", "2/3", 0.9445], ["Si", "1c", "2/3", "1/3", 0.0834], ["Si", "1c", "2/3", "1/3", 0.1667], ["Si", "1c", "2/3", "1/3", 0.25], ["Si", "1c", "2/3", "1/3", 0.3334], ["Si", "1c", "2/3", "1/3", 0.4167], ["Si", "1c", "2/3", "1/3", 0.5], ["Si", "1c", "2/3", "1/3", 0.5833], ["Si", "1c", "2/3", "1/3", 0.6389], ["Si", "1c", "2/3", "1/3", 0.75], ["Si", "1c", "2/3", "1/3", 0.8056], ["Si", "1c", "2/3", "1/3", 0.9167], ["Si", "1c", "2/3", "1/3", 0.9723], ["C", "1a", 0, 0, 0.0208], ["C", "1a", 0, 0, 0.0764], ["C", "1a", 0, 0, 0.132], ["C", "1a", 0, 0, 0.2431], ["C", "1a", 0, 0, 0.2987], ["C", "1a", 0, 0, 0.4097], ["C", "1a", 0, 0, 0.4653], ["C", "1a", 0, 0, 0.5764], ["C", "1a", 0, 0, 0.6875], ["C", "1a", 0, 0, 0.7431], ["C", "1a", 0, 0, 0.8542], ["C", "1a", 0, 0, 0.9098], ["C", "1b", "1/3", "2/3", 0.0487], ["C", "1b", "1/3", "2/3", 0.1597], ["C", "1b", "1/3", "2/3", 0.2153], ["C", "1b", "1/3", "2/3", 0.3264], ["C", "1b", "1/3", "2/3", 0.382], ["C", "1b", "1/3", "2/3", 0.4931], ["C", "1b", "1/3", "2/3", 0.5487], ["C", "1b", "1/3", "2/3", 0.632], ["C", "1b", "1/3", "2/3", 0.7154], ["C", "1b", "1/3", "2/3", 0.7987], ["C", "1b", "1/3", "2/3", 0.882], ["C", "1b", "1/3", "2/3", 0.9654], ["C", "1c", "2/3", "1/3", 0.1043], ["C", "1c", "2/3", "1/3", 0.1876], ["C", "1c", "2/3", "1/3", 0.2709], ["C", "1c", "2/3", "1/3", 0.3543], ["C", "1c", "2/3", "1/3", 0.4376], ["C", "1c", "2/3", "1/3", 0.5209], ["C", "1c", "2/3", "1/3", 0.6042], ["C", "1c", "2/3", "1/3", 0.6598], ["C", "1c", "2/3", "1/3", 0.7708], ["C", "1c", "2/3", "1/3", 0.8264], ["C", "1c", "2/3", "1/3", 0.9375], ["C", "1c", "2/3", "1/3", 0.9931]], "relaxed_in": "r²SCAN", "starting_structure": "a measured one from the Crystallography Open Database"}, "values": {"stable_charges": null, "transition_levels": null, "formation_energy_with_fermi_level_at_valence_band_top_eV": null, "formation_energy_with_fermi_level_in_mid_gap_eV": null}, "ground_state": {"method": "r²SCAN", "program": "our DFT code", "energy_above_hull_meV_per_atom": 0, "magnetic_order": "none"}, "notes_on_the_results": {"notes": ["Charges from +2 to −4 were calculated, in a supercell of 648 atoms whose images lie 9.2 Å apart. There, at one mean-value k-point, away from Γ, VASP relaxed 21 defect structures with PBEsol, and then, with r²SCAN, the best at each charge that the defect held. A relaxation stops, often at its first step in the second functional, once it is predicted to gain under 4 meV more in the first or 8 meV in the second, and that gain is counted. One that runs out of steps may have up to 50 meV left. The size correction (after Kumagai and Oba) uses a static permittivity of 9.8 to 10.2 by axis. Of the 36 sites that Si has, only three were calculated.", "The band edges are HSE06's, by our DFT code, 2.7 eV apart. Aligned by the mean electrostatic potential, HSE06's valence-band top lies 0.49 eV below r²SCAN's, and its conduction-band bottom 0.02 eV above r²SCAN's, whose gap is 2.21 eV with the supercell's settings. Unless it is said below, a deep level stays put while those edges move, so its depth changes by that edge's shift.", "The defect's levels aren't settled, since at a charge of +2, +1, −1, −2 and −4 a run didn't finish or didn't settle.", "The study goes on without counting those runs of the defect, so none of the numbers below is settled. That leaves no calculated state at a charge of +2, +1, −1, −2 and −4, though one there may be stable. It may lie far lower, so any formation energy below may be far too high, and any charge beyond those that were calculated is a guess. The states that are counted give no level in the gap.", "At a charge of 0, one C atom nearby moves 2.3 Å, into the empty site, and then has 3 C at 1.55 Å.", "Formation energy, not settled: 6.79 eV with the Fermi level in mid-gap (6.79 eV at the valence-band top and 6.79 eV at the conduction-band bottom), under the conditions of growth that favour the defect most, with a chemical potential, counted from the element at 0 K, of −0.60 eV for Si, in equilibrium with elemental C. Under the conditions that favour it least, it costs 0.60 eV more.", "At a charge of +2, +1, −1, −2 and −4 at least one starting structure didn't settle, or rearranged the whole cell, and is left out. It didn't settle on every site, so a lower one may have been missed. At a charge of −2 or above, the vacancy's holes can bond the anions around it in many ways. So further starting structures brought those anions together, or moved one towards the empty site. The most promising new structures, if any, were also relaxed in r²SCAN, and count where it finds them clearly lower. A still lower one isn't ruled out.", "At a charge of 0 it has in effect become C on Si's site beside a vacancy of C. No barrier to that change was calculated, so a plain vacancy may persist, with other levels. Only the nearest neighbours are listed, so longer bonds may be left out."], "on_the_method": {"known_error": "This sort of defect wasn't checked systematically, but donors' levels deeper than 0.1 eV were 0.4 eV from measured ones on average, and anion vacancies' 0.6 eV; formation energies were 0.5 eV off for Schottky and Frenkel pairs, nearly all in halides, and a like calculation of neutral oxygen vacancies was 0.8 eV off."}}, "run_times": {"this_property": ["Our DFT code, r²SCAN single point (72 atoms, 64 k-points): 16 s on 16 vCPUs (AMD EPYC).", "Our DFT code, HSE06 single point with band energies (72 atoms, 49 k-points, bands at 1 k-point): 7.1 min on 32 vCPUs (AMD EPYC).", "Our DFT code, r²SCAN single point with band energies (72 atoms, 100 k-points, bands at 4 k-points): 19 s on 16 vCPUs (AMD EPYC).", "Our DFT code, r²SCAN DFPT Γ-point phonons, permittivity and Born charges with their ground state (72 atoms, 64 k-points, further k-points of its own for the field's response): 13 min on 16 vCPUs (AMD EPYC).", "Its runs, timed or not, include those on the perfect crystal, and any on an element, but not those behind its hull of competing phases."]}}